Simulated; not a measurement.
{"formula": "KLiSnS2", "space_group": "C2/m", "property": "relaxed structure and formation energy", "method": {"name": "r²SCAN+rVV10", "program": "dft", "known_error": "On layered crystals in our tests, it missed measured formation enthalpies by 0.08 eV per atom and volumes by 1.9% on average. Its competing phases and elements may have used any of our builds. Put on one zero, their energies agreed within 0.13 meV per atom in nine of ten, but about one magnetic run in fifty ended in another state."}, "notes": ["A learned potential took the relaxation's first steps, and DFT finished it. No distortion of lower symmetry was looked for, except any that an order of spins or orbitals brings, so the crystal may be unstable against one.", "The values with spin–orbit coupling rest on a further run, with no atom moved. All the others leave it out.", "The hull is built from a list of measured and predicted phases of these elements, in the same method. Most of those were relaxed by a learned potential and then loosely by DFT, which in a few left the potential's cell as it was.", "A label such as S1 counts that element's sites, in the structure's order.", "The formation energy is relative to bcc K, bcc Li, grey Sn and orthorhombic S₈.", "Our list of phases has no other structure of this formula, so none was compared.", "The gap in r²SCAN+rVV10 is typically 20 to 30% too narrow, by our tests."], "structure": {"cell": {"a": 15.078, "b": 3.968, "c": 8.755, "beta": 100.57}, "sites": [["K", "4i", 0.1608, 0, 0.2829], ["Li", "4i", 0.2005, 0, 0.9177], ["Sn", "4i", 0.4403, 0, 0.2821], ["S", "4i", 0.1564, 0, 0.6391], ["S", "4i", 0.3627, 0, 1.0029]], "relaxed_in": "r²SCAN+rVV10", "before_relaxation": {"source": "a calculated one from the Alexandria database", "space_group": "C2/m", "cell": {"a": 15.741, "b": 4.046, "c": 8.855, "beta": 98.62}, "sites": [["K", "4i", 0.1621, 0, 0.2889], ["Li", "4i", 0.2016, 0, 0.9208], ["Sn", "4i", 0.4338, 0, 0.2675], ["S", "4i", 0.1583, 0, 0.6461], ["S", "4i", 0.3578, 0, 0.9942]]}}, "values": {"formation_energy_eV_per_atom": -1.092, "energy_above_hull_meV_per_atom": 34, "cohesive_energy_eV_per_atom": 3.52, "band_gap_eV": 2.01, "gap_is_direct": true, "least_direct_gap_eV": 2.01, "density_g_per_cm3": 2.95, "volume_Å3_per_atom": 25.74, "magnetic_order": "none", "formation_energy_with_spin_orbit_eV_per_atom": -1.089, "band_gap_with_spin_orbit_eV": 2.0, "least_direct_gap_with_spin_orbit_eV": 2.0, "dimensions_of_bonding": 2, "is_polar": false, "nearest_neighbours_Å": {"Li–S": 2.36, "Sn–S": 2.51, "K–S": 3.13}, "neighbours": {"K": "5 S (1 at 3.13, 2 at 3.16 and 2 at 3.36 Å) and 1 Li at 3.36 Å", "Li": "4 S (2 at 2.36, 1 at 2.41 and 1 at 2.42 Å) [LiS₄ tetrahedron, angles 104 to 114°]", "Sn": "3 S (1 at 2.51 and 2 at 2.63 Å) [SnS₃ trigonal pyramid]", "S1": "1 Li at 2.41 Å, 2 Sn at 2.63 Å and 3 K (1 at 3.13 and 2 at 3.36 Å)", "S2": "3 Li (2 at 2.36 and 1 at 2.42 Å), 1 Sn at 2.51 Å and 2 K at 3.16 Å"}, "shortest_distances_of_other_pairs_Å": {"Li–Li": 2.73, "Li–Sn": 3.18, "K–Sn": 3.87, "Sn–Sn": 3.91, "K–K": 3.97}, "lowest_mixture_of_other_formulas": [{"formula": "K3SnS3", "space_group": "P2_1/c", "share_of_atoms": 0.467, "formation_energy_eV_per_atom": -1.217, "structure_is_by_analogy": true}, {"formula": "Li2S", "space_group": "Fm-3m", "share_of_atoms": 0.3, "formation_energy_eV_per_atom": -1.511, "structure_is_from": "the Materials Project"}, {"formula": "SnS", "space_group": "Pnma", "share_of_atoms": 0.2, "formation_energy_eV_per_atom": -0.522, "structure_is_from": "the Materials Project"}, {"formula": "Sn", "share_of_atoms": 0.033}], "energy_above_that_mixture_meV_per_atom": 34}, "notes_on_the_results": {"notes": ["Through its 4 S, Li shares edges with 2 Li and 2 Sn, and corners with 2 Li (Li–S–Li 114°) and 1 Sn. Through its 3 S, Sn shares edges with 2 Li, and corners with 1 Li and 2 Sn (Sn–S–Sn 98°). That count leaves out K.", "The strongest bonds, judged by their lengths, form layers, and the shortest contact between those is K–Sn at 3.87 Å.", "No moments survive from a start with parallel spins.", "The band gap is direct, at the zone-boundary point k = (1, 0, 0). Here k is in the reciprocal axes of the conventional cell."]}, "run_times": {"relaxation_and_ground_state": ["The learned potential PET-MAD, first guess at the structure, which DFT may not use (10 atoms): 17 s on 4 vCPUs (AMD EPYC).", "r²SCAN+rVV10 single point, 2 runs (10 atoms): 8 s (24 k-points) and 12 s (36 k-points, spin-polarised) on 4 vCPUs (AMD EPYC).", "r²SCAN+rVV10 single point (10 atoms, 160 k-points): 5 s on 16 vCPUs (AMD EPYC).", "r²SCAN+rVV10 relaxation (10 atoms, 36 k-points, 9 steps): 9 s on 16 vCPUs (Intel Xeon).", "r²SCAN+rVV10 single point with band energies (10 atoms, 36 k-points, bands at 88 k-points): 6 s on 16 vCPUs (AMD EPYC).", "r²SCAN+rVV10 single point with band energies (10 atoms, 36 k-points, bands at 5 k-points): 6 s on 4 vCPUs (AMD EPYC).", "r²SCAN+rVV10+SOC single point with band energies (10 atoms, 24 k-points, bands at 11 k-points): 4 s on 16 vCPUs (AMD EPYC).", "Together these used 9.3 vCPU-minutes."]}}